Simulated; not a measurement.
{"guest": "Cl", "face": "θ-CuAl₂(001)", "about": "Cl on the face and between the atoms under it. That bears on whether it gathers at the face of a growing film of CuAl2, or is buried in it. The face was cut from the crystal with a = 6.04, c = 4.87 Å, with Al outermost.", "coverage": "1 Cl atom in the cell, or 1.4 on each nm²", "method": "Plane-wave PAW DFT in VASP 6.6.1, with its usual datasets at 450 eV. rev-vdW-DF2 made the structures, from the proposals of the learned potential PET-MAD. RPBE, BEEF-vdW and r²SCAN+rVV10 are single points on those, with all lengths scaled to each one's own lattice. The face is an ideal one, in a small cell with no other defect, and energies are electronic unless they say otherwise. The slab is Al48Cu20, 11.9 Å thick with its lowest 24 atoms held, in a cell of 0.73 nm² by 25.7 Å. Its k-mesh is 3×3 for structures and 4×4 shifted for energies, which are extrapolated from a Gaussian smearing of 0.2 eV, and have a dipole correction. The slab's runs have no spin, and each state was tested for a magnet from one start in rev-vdW-DF2. Against rev-vdW-DF2's, lengths are +1.1% in RPBE, +0.4% in BEEF-vdW, -1.1% in r²SCAN+rVV10. A depth is measured from the surface that a ball of radius 4 Å traces as it rolls over the film's nuclei. An atom is on the face where that is negative, shallow down to 2.15 Å, and deep from there to 5 Å.", "search": "PET-MAD relaxed 111 starts of the atom, on the face and under it, and found 6 minima that leave the other atoms on their sites. DFT relaxed the lowest few of each zone, and also started in up to three shallow holes where PET-MAD has no minimum. A zone's state is the lowest that ended there. Any structure in which whole planes of the film had slid was set aside, even if lower, since these values are for the unfaulted film. PET-MAD then tried 0 bands between near minima, and 0 pushes of the atom. A top is the highest saddle that DFT converged on the lowest route that was found between two states, and was followed down on both sides. A route may begin at any site on the face whose depth is less than −0.8 Å, since moves along the face are taken to be easier. A lower state or route may exist, and a hop this near the face needn't have the bulk's barrier. Last, as a test, each buried state with a film atom over 0.6 Å off its clean site was shaken at random, by about 0.08 Å an atom, and relaxed again. One such shake can miss an unstable state.", "known_errors": ["Our check against measurements, mostly quoted ones, had only lone atoms in pure metals, with no halogen and only two on a lattice site. It added the interstitials' zero-point energies. For the deepest H's energy against the enthalpy of solution in the bulk, in 14 cases (H), rev-vdW-DF2 was off by a mean 0.11 eV (24% of their mean size), and by 21% in the changes between them, which met our mark. The first figure is 42% in RPBE, 52% in BEEF-vdW and 23% in r²SCAN+rVV10. For the face's state against the deepest, beside the enthalpy of segregation, in 15 cases (C, S, Si and H), rev-vdW-DF2 was off by a mean 0.29 eV (23% of their mean size), and by 56% in the changes between them, which missed our mark. The first figure is 25% in RPBE, 25% in BEEF-vdW and 30% in r²SCAN+rVV10. Those on a lattice site were off by 0.70 eV (50%) and 0.75 eV (79%), against measurements that we had marked beforehand as weak.", "For the barriers against measured ones, most of which are of diffusion in the bulk and were set beside the inner hop's, in 15 cases (C, H, N and O), rev-vdW-DF2 was off by a mean 0.24 eV (18% of their mean size), and by 34% in the changes between them, which missed our mark. The first figure is 17% in RPBE, 19% in BEEF-vdW and 19% in r²SCAN+rVV10.", "In random samples, the differences between a case's states and tops moved by a mean 0.01 eV (1% of their mean size) and at most 0.10 eV, in 174 cases, with two more k-points each way in rev-vdW-DF2. Lone atoms' formation energies then moved by a mean 0.01 eV (1% of their mean size) and at most 0.14 eV, in 171 cases. The Bader charges' grid wasn't tested.", "Our DFT code, a second code with its own datasets, differed on the energies between states and tops by a mean 0.02 eV (1% of their mean size) and at most 0.14 eV, in 122 cases, and in r²SCAN+rVV10 by a mean 0.02 eV (1% of their mean size) and at most 0.15 eV, in 122 cases. It didn't repeat the formation energies.", "On lattice sites, a larger slab moved those differences in rev-vdW-DF2 by a mean 0.11 eV (13% of their mean size) and at most 0.53 eV, in 18 cases, and the formation energies by a mean 0.09 eV (5% of their mean size) and at most 0.59 eV, in 20 cases.", "Between the atoms, a larger slab moved those differences in rev-vdW-DF2 by a mean 0.08 eV (4% of their mean size) and at most 0.37 eV, in 9 cases, and the formation energies by a mean 0.05 eV (4% of their mean size) and at most 0.20 eV, in 9 cases.", "With three times the starts, on the same potential, 1 of 119 states and 1 of 15 tops were new or over 0.05 eV lower."], "barriers": {"from the face to the shallow state": "None is given, as the shallow state fell when shaken.", "from the shallow state to the deep state": "None is given, as the shallow state fell when shaken."}, "doubts": ["Some of these results are doubtful; see the notes after them."], "notes_on_the_results": {"doubts": ["The deep state isn't the lowest that was found. A structure with one of the film's atoms moved by over 1.5 Å lies 0.04 eV lower, in rev-vdW-DF2 on the structures' mesh, and such structures weren't sought for themselves."]}, "run_times": ["rev-vdW-DF2 single points on a crystal at several volumes in VASP (6 atoms): 532 s on 16 vCPUs (AMD EPYC).", "RPBE single points on a crystal at several volumes in VASP (6 atoms): 125 s on 16 vCPUs (AMD EPYC).", "BEEF-vdW single points on a crystal at several volumes in VASP (6 atoms): 625 s on 16 vCPUs (AMD EPYC).", "r²SCAN+rVV10 single points on a crystal at several volumes in VASP (6 atoms): 693 s on 16 vCPUs (AMD EPYC).", "a search with the learned potential PET-MAD, 4 runs (68 to 69 atoms): 65 to 261 s each on 16 vCPUs (AMD EPYC, Intel Xeon).", "rev-vdW-DF2 relaxation of a slab in VASP, with the learned potential PET-MAD choosing the steps, 13 runs (68 to 69 atoms): 356 to 3,784 s each on 16 vCPUs (AMD EPYC, Intel Xeon).", "rev-vdW-DF2 single point on a slab in VASP, with Bader's charges by critic2, 5 runs (68 to 69 atoms): 421 to 615 s each on 16 vCPUs (AMD EPYC, Intel Xeon).", "RPBE, BEEF-vdW and r²SCAN+rVV10 single points on a slab in VASP, 5 runs (68 to 69 atoms): 1,845 to 3,606 s each on 16 vCPUs (AMD EPYC, Intel Xeon).", "rev-vdW-DF2 test for spin in VASP (68 atoms): 2,000 s on 16 vCPUs (AMD EPYC).", "rev-vdW-DF2 single point on a slab in VASP, with Bader's charges by critic2 (69 atoms): 797 s on 32 vCPUs (AMD EPYC).", "rev-vdW-DF2 test for spin, force constants of a guest, and single point without it in VASP, 4 runs (69 atoms): 2,147 to 3,537 s each on 16 vCPUs (AMD EPYC, Intel Xeon).", "rev-vdW-DF2 band between two minima in VASP, with the learned potential PET-MAD choosing the steps, 2 runs (69 atoms): 4,548 to 6,066 s each on 32 vCPUs (AMD EPYC).", "rev-vdW-DF2 relaxation of a molecule, and its single points in four functionals, in VASP, 2 runs (2 atoms): 132 to 182 s each on 16 vCPUs (AMD EPYC)."]}